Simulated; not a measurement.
{"property": "hyperfine couplings of a paramagnetic defect, as ESR and ENDOR would see them", "host": "rock-salt MgO", "formula": "MgO", "defect": "N on a site of O next to N on a site of O", "symbol": "N_O–N_O", "charge": 2, "spin_S": "1", "method": "Every coupling is calculated by DFT, and not measured, in the plane-wave PAW program VASP 6.6.1 (a patched build), with the tensors as in Szász, Hornos, Marsman and Gali (Phys. Rev. B 88, 075202). Each is under its method's name: the screened hybrid HSE06; DD-PBE0, an unscreened hybrid with a share of 1/ε∞ = 0.333 of exact exchange (with ε∞ from r²SCAN in our DFT code); the meta-GGA r²SCAN; or the GGA PBEsol. With less exact exchange a trapped carrier tends to spread further. The cell has 160 sites, on r²SCAN's lattice from our DFT code, with the Γ point alone, a cutoff of 405 eV and the PAW files Mg_pv, N and O. The starting structure and the spin came from an earlier search over sites, shapes and spins, in r²SCAN and HSE06 in our DFT code. HSE06 relaxed it at that spin, aiming at forces under 0.05 eV/Å. Each method was then made self-consistent at that one structure and spin, from HSE06's orbitals. The contact term includes VASP's perturbative term for the core's polarisation at N and O, which VASP finds with a GGA's potential in every method. It leaves out the frozen core's polarisation at Mg. The calculation is scalar-relativistic, with no spin–orbit coupling, and so has no g shift and no orbital term. It has no vibrations either. Nuclear spins, moments and abundances are from EasySpin's table, after Stone (IAEA INDC(NDS)-0658 and 0650).", "lab_check": "For nuclei other than transition-metal guests' own, the method passed its check against 73 measured couplings of 45 centres: HSE06's median error in a coupling's size was 7%, with 65 within 30%. DD-PBE0's was 7%, r²SCAN's 10% and PBEsol's 19%. HSE06's median error in 16 measured quadrupole couplings' sizes was 8%, and 58 of 71 centres had the point group of their source's model. Signs weren't checked, and many of the measured values were read from abstracts or from others' tables. Another 8 measured centres have no finished calculation.", "known_error": "In tests in HSE06 on a few centres, the largest coupling of the atom with the most spin changed by up to 7% in a cell twice as large (5 centres, in SiC, AlN, Si₃N₄ and HfO₂), by up to 3% with a higher cutoff and finer grids (9 centres), and by under 1% when relaxed further (10). In the first two of those tests, weaker couplings changed by up to 11% and 6%. All of those were at the Γ point. For five more centres in smaller cells of InGaZnO₄, In₂O₃ and ZnO, three of them at a mean-value point, the higher cutoff and finer grids changed none by over 4%. In narrower gaps the spin reaches further, and the errors are larger: for Se⁺ in Si, in PBEsol, 512 sites on a mesh changed the nearest Si's coupling by about 20%, and a weaker one by over a factor of two. Each PAW file was tested on a few small radicals or free ions, against all-electron X2C in PySCF in the same functional, with the coupling's operator by our own code. Each isotope below has VASP's error in a for the worst test with s-like spin, and for the worst with pure p or d spin, whose a comes from polarisation alone, where there was such a test. Those errors are percentages of the all-electron HSE06 value, and a positive one lies on the side away from zero. With p or d spin, much of r²SCAN's and PBEsol's difference from HSE06 in a is this error in the core's treatment, so b and the atoms' spins compare the functionals more fairly. The field gradients weren't tested in that way. Quadrupole couplings of B, Zn, Ga, Ge and In may be somewhat off. Searching 61 defects again, with three times the random moves, found a lower state at 7 of their 183 stable charges (4%).", "definitions": "Couplings are for H = S·A·I, with the state's whole spin S, and include the sign of the isotope's magnetic moment. The isotropic part a is the contact term. The axial part b is half of the dipolar principal value of largest size, so an axial tensor has a + 2b along its axis and a − b across it. At g = 2, 28.0 MHz splits a line by 1 mT. Vzz is the electric field gradient's principal value of largest size, and η is |Vxx − Vyy|/|Vzz|. In the methods other than HSE06, b and Vzz are from the principal values whose axes lie nearest to HSE06's. An atom's spin is the net spin, in electrons, of all the space that is nearer to it than to any other atom, so a vacancy's is shared among its neighbours. The parts by angular momentum are those within its PAW sphere, which misses much of a diffuse orbital and can take in some of a neighbour's. Places are in Å from the defect's middle. They and the axes are in the Cartesian frame of the primitive cell below. A small v is a vacancy.", "structure_in_HSE06": {"in_words": "One N lies 0.81 Å from a 6-fold site of O, with 1 N at 1.30 Å and 4 Mg at 2.03 to 2.32 Å. One N lies 0.86 Å from a 6-fold site of O, with 1 N at 1.30 Å and 4 Mg at 2.01 to 2.34 Å. Those two atoms are 1.30 Å apart.", "atoms_as_element_x_y_z_spin": ["N -0.46 0.00 0.46 0.85", "N 0.46 0.00 -0.46 0.85", "Mg -1.33 0.00 -1.37 0.03", "Mg 1.37 0.00 1.34 0.03", "Mg -1.00 -2.19 1.00 0.03", "Mg -1.00 2.19 1.00 0.03", "Mg 1.03 -2.19 -1.03 0.03", "Mg 1.03 2.19 -1.03 0.03", "O -1.08 2.14 -1.12 0.01", "O -1.08 -2.14 -1.12 0.01", "O 1.11 2.14 1.08 0.01", "O 1.11 -2.14 1.08 0.01", "Mg -3.28 0.00 1.00 0.00", "Mg -1.01 0.00 3.29 0.00", "Mg 3.32 0.00 -1.04 0.00", "Mg 1.05 0.00 -3.33 0.00"]}, "spin_on_all_atoms_by_element": {"HSE06": {"Mg": 0.19, "N": 1.69, "O": 0.12}, "DD-PBE0": {"Mg": 0.18, "N": 1.71, "O": 0.11}, "r²SCAN": {"Mg": 0.18, "N": 1.68, "O": 0.13}, "PBEsol": {"Mg": 0.22, "N": 1.62, "O": 0.17}}, "isotopes": {"¹⁴N": {"I": "1", "γ/2π_MHz/T": 3.078, "Q_barn": 0.02044, "natural_abundance_percent": 99.632, "tests_on_radicals": {"with s-like spin": {"all_electron_a_in_HSE06_MHz": 127, "VASP's_error_percent": {"HSE06": 2, "r²SCAN": 13, "PBEsol": 5}}, "with pure p spin": {"all_electron_a_in_HSE06_MHz": 26.2, "VASP's_error_percent": {"HSE06": 6, "r²SCAN": 67, "PBEsol": 22}}, "VASP's_error_in_b_in_HSE06_percent": 3}}, "²⁵Mg": {"I": "5/2", "γ/2π_MHz/T": -2.608, "Q_barn": 0.199, "natural_abundance_percent": 10.0, "tests_on_radicals": {"with s-like spin": {"all_electron_a_in_HSE06_MHz": -177, "VASP's_error_percent": {"HSE06": 0, "r²SCAN": -6, "PBEsol": 0}}, "VASP's_error_in_b_in_HSE06_percent": 1}}, "¹⁷O": {"I": "5/2", "γ/2π_MHz/T": -5.774, "Q_barn": -0.0256, "natural_abundance_percent": 0.038, "tests_on_radicals": {"with s-like spin": {"all_electron_a_in_HSE06_MHz": -275, "VASP's_error_percent": {"HSE06": 3, "r²SCAN": 15, "PBEsol": 6}}, "with pure p spin": {"all_electron_a_in_HSE06_MHz": -58.8, "VASP's_error_percent": {"HSE06": 5, "r²SCAN": 69, "PBEsol": 19}}, "VASP's_error_in_b_in_HSE06_percent": 2}}}, "about_the_shells": "No symmetry was imposed on the runs. The approximate point group has those of the crystal's operations that keep the nearby atoms within 0.07 Å (0.2 Å in a flexible network, if its bonds match), and the main spins and their couplings within 15%, in HSE06 or on a mesh if one was run. Spins and tensors are averaged over it, since the supercell and its k-point often have less symmetry than the defect. Where they split like nuclei by more than that, the group found is too low. A shell is the nuclei of one element that lie about as far from the defect's middle and whose principal values match within about 5% of the largest, by symmetry or by chance. Its values are their mean, and its place, neighbours and axis are those of one of them. Only the defect's own atoms, those with the most spin and the most strongly coupled are given, and none that lies nearly as close to the defect's image in the next cell. The values are for one frozen structure, whose spin can be gathered on fewer atoms than ESR finds. A real centre that hops or tunnels between like distortions shows their average, and one on another of the host's sites may differ.", "approximate_point_group": "D2h", "shells": [{"nucleus": "¹⁴N", "count": 2, "role": "the defect's own and the one with the most spin in HSE06", "place_Å": "-0.46 0.00 0.46", "neighbours": "1 N at 1.30 Å and 4 Mg at 2.03 to 2.32 Å", "spin_on_each_atom": {"HSE06": 0.847, "DD-PBE0": 0.857, "r²SCAN": 0.841, "PBEsol": 0.809}, "spin_in_its_sphere_in_HSE06": {"s": 0.018, "p": 0.554}, "isotropic_a_MHz": {"HSE06": 10.6, "DD-PBE0": 12.8, "r²SCAN": 19.9, "PBEsol": 5.01}, "core's_part_of_a_in_HSE06_MHz": -22.4, "axial_b_MHz": {"HSE06": -11.6, "DD-PBE0": -11.8, "r²SCAN": -11.6, "PBEsol": -10.6}, "principal_values_in_HSE06_MHz": [22.4, 22.0, -12.6], "axis_of_b_in_HSE06": "0.71 0.00 -0.71", "quadrupole_coupling_eQVzz/h_MHz": {"HSE06": 1.78, "DD-PBE0": 1.78, "r²SCAN": 2.0, "PBEsol": 1.79}, "η_in_HSE06": 0.29}, {"nucleus": "²⁵Mg", "count": 2, "place_Å": "1.37 0.00 1.34", "from_the_nearest_atom_with_the_most_spin_Å": 2.01, "neighbours": "4 O at 1.91 to 2.17 Å and 2 N at 2.01 to 2.03 Å", "spin_on_each_atom": {"HSE06": 0.034, "DD-PBE0": 0.033, "r²SCAN": 0.032, "PBEsol": 0.038}, "spin_in_its_sphere_in_HSE06": {"s": -0.003, "p": 0.003, "d": 0.009}, "isotropic_a_MHz": {"HSE06": 3.4, "DD-PBE0": 3.77, "r²SCAN": 2.89, "PBEsol": 1.95}, "axial_b_MHz": {"HSE06": -0.5, "DD-PBE0": -0.51, "r²SCAN": -0.48, "PBEsol": -0.46}, "principal_values_in_HSE06_MHz": [4.25, 3.56, 2.39], "axis_of_b_in_HSE06": "0.71 0.00 -0.71", "quadrupole_coupling_eQVzz/h_MHz": {"HSE06": 10.6, "DD-PBE0": 10.6, "r²SCAN": 11.0, "PBEsol": 10.1}, "η_in_HSE06": 0.24}, {"nucleus": "²⁵Mg", "count": 4, "place_Å": "1.03 2.19 -1.03", "from_the_nearest_atom_with_the_most_spin_Å": 2.34, "neighbours": "5 O at 2.03 to 2.11 Å and 1 N at 2.34 Å", "spin_on_each_atom": {"HSE06": 0.025, "DD-PBE0": 0.025, "r²SCAN": 0.025, "PBEsol": 0.028}, "spin_in_its_sphere_in_HSE06": {"s": 0.002, "p": 0.004, "d": 0.002}, "isotropic_a_MHz": {"HSE06": -2.63, "DD-PBE0": -2.5, "r²SCAN": -2.6, "PBEsol": -3.18}, "axial_b_MHz": {"HSE06": -0.55, "DD-PBE0": -0.54, "r²SCAN": -0.56, "PBEsol": -0.54}, "principal_values_in_HSE06_MHz": [-3.72, -2.1, -2.06], "axis_of_b_in_HSE06": "0.21 0.95 -0.21", "quadrupole_coupling_eQVzz/h_MHz": {"HSE06": 4.47, "DD-PBE0": 4.52, "r²SCAN": 4.25, "PBEsol": 4.0}, "η_in_HSE06": 0.25}, {"nucleus": "¹⁷O", "count": 4, "place_Å": "1.11 -2.14 1.08", "from_the_nearest_atom_with_the_most_spin_Å": 2.72, "neighbours": "6 Mg at 2.09 to 2.17 Å", "spin_on_each_atom": {"HSE06": 0.015, "DD-PBE0": 0.013, "r²SCAN": 0.017, "PBEsol": 0.021}, "spin_in_its_sphere_in_HSE06": {"p": 0.011}, "isotropic_a_MHz": {"HSE06": 1.65, "DD-PBE0": 1.88, "r²SCAN": 0.74, "PBEsol": 1.34}, "core's_part_of_a_in_HSE06_MHz": 0.98, "axial_b_MHz": {"HSE06": -1.41, "DD-PBE0": -1.35, "r²SCAN": -1.56, "PBEsol": -1.73}, "principal_values_in_HSE06_MHz": [3.29, 2.85, -1.17], "axis_of_b_in_HSE06": "0.71 0.00 -0.71", "quadrupole_coupling_eQVzz/h_MHz": {"HSE06": 1.2, "DD-PBE0": 1.2, "r²SCAN": 1.25, "PBEsol": 1.21}, "η_in_HSE06": 0.79}, {"nucleus": "¹⁷O", "count": 4, "place_Å": "3.25 0.00 1.05", "from_the_nearest_atom_with_the_most_spin_Å": 3.17, "neighbours": "6 Mg at 1.91 to 2.17 Å", "spin_on_each_atom": {"HSE06": 0.008, "DD-PBE0": 0.007, "r²SCAN": 0.009, "PBEsol": 0.01}, "spin_in_its_sphere_in_HSE06": {"p": 0.006}, "isotropic_a_MHz": {"HSE06": -1.23, "DD-PBE0": -1.23, "r²SCAN": -1.51, "PBEsol": -1.19}, "core's_part_of_a_in_HSE06_MHz": 0.51, "axial_b_MHz": {"HSE06": -0.8, "DD-PBE0": -0.77, "r²SCAN": -0.94, "PBEsol": -0.95}, "principal_values_in_HSE06_MHz": [-2.83, -0.46, -0.38], "axis_of_b_in_HSE06": "0.77 0.00 0.64", "quadrupole_coupling_eQVzz/h_MHz": {"HSE06": -0.61, "DD-PBE0": -0.61, "r²SCAN": -0.62, "PBEsol": -0.6}, "η_in_HSE06": 0.55}, {"nucleus": "¹⁷O", "count": 8, "place_Å": "3.12 2.05 -1.05", "from_the_nearest_atom_with_the_most_spin_Å": 3.41, "neighbours": "6 Mg at 2.06 to 2.17 Å", "spin_on_each_atom": {"HSE06": 0.003, "DD-PBE0": 0.003, "r²SCAN": 0.003, "PBEsol": 0.004}, "spin_in_its_sphere_in_HSE06": {"p": 0.003}, "isotropic_a_MHz": {"HSE06": -0.36, "DD-PBE0": -0.34, "r²SCAN": -0.46, "PBEsol": -0.4}, "core's_part_of_a_in_HSE06_MHz": 0.2, "axial_b_MHz": {"HSE06": -0.41, "DD-PBE0": -0.4, "r²SCAN": -0.45, "PBEsol": -0.46}, "principal_values_in_HSE06_MHz": [-1.19, 0.06, 0.05], "axis_of_b_in_HSE06": "0.74 0.67 -0.04", "quadrupole_coupling_eQVzz/h_MHz": {"HSE06": -0.81, "DD-PBE0": -0.81, "r²SCAN": -0.84, "PBEsol": -0.79}, "η_in_HSE06": 0.65}], "zero_field_splitting": {"about": "It's for H = D(Sz² − S(S+1)/3) + E(Sx² − Sy²), and has only the electrons' magnetic dipole interaction, in one spin-polarised determinant. That leaves out spin–orbit coupling, which matters beside heavier atoms, or where two spins share one atom or a diatomic. It isn't corrected for spin contamination, which can change it by tens of per cent. A D or an E under about 150 MHz can be wholly the supercell's, and where E is near D/3, D's sign means little. Unless symmetry makes it zero, a small E beside a large D is rough, and is given only as a bound. It missed its check against 8 measured centres in diamond, SiC and h-BN: HSE06's median error in D's size was 42%, with 6 too large, and PBEsol's was 23%.", "D_MHz": {"HSE06": 23996, "DD-PBE0": 24961, "r²SCAN": 24348, "PBEsol": 20036}, "size_of_E_MHz": {"HSE06": "under 220", "DD-PBE0": "under 220", "r²SCAN": "under 190", "PBEsol": "under 170"}, "axis_in_HSE06": "0.71 0.00 -0.71"}, "agreement_between_methods": {"about": "Each is against HSE06. The overlap is 1 − Σ|s − s′|/Σ(|s| + |s′|) over all atoms, and is 1 where their spins are the same. The counts and the mean are over the shells above that have a principal value of 5 MHz or more in HSE06, and the mean is of the changes' sizes, in the principal value whose axis lies nearest to that of HSE06's largest.", "DD-PBE0": {"overlap_of_the_atoms'_spins": 0.99, "shells_with_the_same_sign_of_a": "1 of 1", "mean_change_in_the_largest_principal_value_percent": 11}, "r²SCAN": {"overlap_of_the_atoms'_spins": 0.99, "shells_with_the_same_sign_of_a": "1 of 1", "mean_change_in_the_largest_principal_value_percent": 42}, "PBEsol": {"overlap_of_the_atoms'_spins": 0.96, "shells_with_the_same_sign_of_a": "1 of 1", "mean_change_in_the_largest_principal_value_percent": 29}}, "host_crystal": {"space_group": "Fm-3m", "primitive_cell_Å": ["2.1019 -2.1019 0.0000", "-2.1019 0.0000 -2.1019", "2.1019 2.1019 0.0000"], "supercell_matrix": [[1, 4, 5], [-1, -2, 3], [3, -2, -1]], "nearest_image_Å": 12.6}, "run_times": ["a rough start in PBEsol or PBEsol+U, an HSE06 relaxation, and the couplings in HSE06 and then in the three other methods, in VASP (160 atoms): 4,871 s on 16 vCPUs (Intel Xeon)."]}